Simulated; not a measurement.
{"formula": "Li4GaAl3O8", "space_group": "R-3m", "property": "band gap", "method": {"name": "HSE06, without phonons or spin–orbit coupling, but for the values that name the coupling", "program": "dft"}, "notes": ["Whether the gap is direct is left open, since the calculated cell is nearly 4 copies of a smaller one, whose bands it folds together."], "structure": {"cell": {"a": 5.653, "c": 14.229}, "sites": [["Li", "3a", 0, 0, 0], ["Li", "9e", 0.5, 0, 0], ["Ga", "3b", 0, 0, 0.5], ["Al", "9d", 0.5, 0, 0.5], ["O", "6c", 0, 0, 0.2385], ["O", "18h", 0.1623, 0.8377, 0.0939]], "relaxed_in": "r²SCAN", "starting_structure": "a calculated one from the Alexandria database"}, "values": {"band_gap_eV": 7.47, "gap_type": null, "least_direct_gap_eV": null, "band_gap_with_spin_orbit_eV": 7.47}, "ground_state": {"method": "r²SCAN", "program": "dft", "energy_above_hull_meV_per_atom": 18, "band_gap_eV": 6.43, "magnetic_order": "none"}, "notes_on_the_results": {"notes": ["Spin–orbit coupling doesn't change the gap in r²SCAN on this structure, and so is taken not to change HSE06's."], "on_the_method": {"known_error": "In our tests on 19 crystals other than halides to which it gave over 6 eV, HSE06 missed the measured gap, mostly an edge of absorption, by 0.65 eV on average, and was usually too narrow."}}, "run_times": {"this_property": ["HSE06 single point with band energies (16 atoms, 50 k-points, bands at 3 k-points): 19 s on 16 vCPUs (Intel Xeon).", "r²SCAN+SOC single point with band energies (16 atoms, 4×4×4 k-mesh, with a search for the band edges over many further k-points): 6 s on 16 vCPUs (Intel Xeon).", "Together these used 6.7 vCPU-minutes.", "Of these, the runs added for a study of the band edges with spin–orbit coupling (methods run: r²SCAN+SOC) used 96 vCPU-seconds.", "A calculation may also rest on runs that weren't added for it."]}}